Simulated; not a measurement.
{"formula": "Cu5ZnO8", "space_group": "F-43m", "property": "refractive index and optical absorption", "method": {"name": "r²SCAN by independent particles, moved to HSE06's gap, without excitons, local fields, phonons or spin–orbit coupling", "program": "dft", "known_error": "We have no test on magnets, and in our tests on 54 other crystals with direct gaps over 1.2 eV, it missed the refractive index measured below the gap by 3% on average."}, "notes": ["HSE06 can hold up moments and open a false gap in a compound of more than divalent copper that is really a metal.", "The onsets share the error of HSE06's gap. In our tests on nine magnetic oxides of copper, HSE06's gap was always wider than the measured one, by 1.4 eV on average.", "The remaining notes are on the crystal's structure and ground state.", "r²SCAN can choose the wrong magnetic order, or give one to a crystal that really has none."], "caution": "Some of these results are doubtful; see the notes after them.", "values": {"refractive_index_at_long_wavelengths": 2.95, "electronic_permittivity": 8.71, "refractive_index_at_589_nm": 3.56, "abbe_number": null, "onset_of_direct_absorption_at_1_per_μm_eV": 2.28, "onset_above_band_gap_eV": 0.15, "onset_of_direct_absorption_at_10_per_μm_eV": 2.48, "direct_absorption_at_589_nm_per_μm": 0, "efficiency_of_an_ideal_solar_cell_0.5_μm_thick_by_direct_absorption_percent": 15.7}, "structure": {"cell": {"a": 8.244}, "sites": [["Cu", "4a", 0, 0, 0], ["Cu", "16e", 0.6246, 0.6246, 0.6246], ["Zn", "4c", 0.25, 0.25, 0.25], ["O", "16e", 0.3858, 0.3858, 0.3858], ["O", "16e", 0.8652, 0.8652, 0.8652]], "relaxed_in": "r²SCAN", "starting_structure": "a calculated one from the Alexandria database"}, "ground_state": {"method": "r²SCAN", "program": "dft", "energy_above_hull_meV_per_atom": 21, "magnetic_order": "antiferromagnetic"}, "notes_on_the_results": {"notes": ["Every transition is moved up by 1.91 eV, which makes the least direct gap 2.26 eV, as in HSE06. The band gap in HSE06 is 2.13 eV, and without phonons nothing is absorbed between the two.", "The transition across r²SCAN's least direct gap is forbidden or nearly so: its Kane energy 2|p|²/m is under 0.01 eV. No transition at that point up to 3.0 eV higher has a mean Kane energy of 1 eV.", "The polarisations' onsets lie close together: their spread, from where one reaches 1 per μm to where all do, is 0.02 eV.", "Up to 9 eV, the mean ε₂, smoothed, has a peak of 20 at 3.4 eV.", "The mean index rises by 0.9027 from 656 to 486 nm, for an Abbe number of 2.8, which doesn't count, since the crystal absorbs at or near those wavelengths.", "Sunlight (AM1.5G) offers 11.9 mA/cm² above the band gap of 2.13 eV, of which a film 500 nm thick on a mirror, with no reflection at its front, absorbs 9.3 by direct transitions. With only the radiative loss of a perfect absorber with that gap, a film's efficiency would be 15.7%. That is as uncertain as the absorption near the edge.", "The shift exceeds the gap that it corrects, so the strength of the absorption near the edge is uncertain. Where that absorption is strong, the index is uncertain too, even at long wavelengths. In a magnet one shift for all transitions is crude, and those within an ion's own shell, which colour many such crystals, are missing. Its magnetic order, with its orbitals, has less symmetry than the given structure, and so adds to any difference between polarisations. Domains, or warmth, would average that part out.", "The order of its spins splits polarisations that the given structure makes alike, so the spread of the onsets is unsure, and the birefringence may owe something to that order.", "The remaining notes are on the crystal's structure and ground state.", "In its magnetic order, a distortion strains the crystal by up to 2.3% and shifts atoms by up to 0.04 Å, which is averaged out in the structure that is given.", "Without a U, the gap in r²SCAN of a compound with moments on an open d shell can be several times too narrow."]}, "run_times": {"this_property": ["HSE06 single point with band energies (28 atoms, 32 k-points, bands at 1 k-point, spin-polarised): 2.3 min on 16 vCPUs (AMD EPYC).", "r²SCAN single point with independent-particle optics, 2 runs (28 atoms, 150 k-points, spin-polarised): 87 s (1 k-point for the optics, 32 empty bands) and 16 min (69 empty bands) on 16 vCPUs (AMD EPYC).", "Together these used 5.2 vCPU-hours."]}}